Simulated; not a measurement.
{"formula": "CsNaSe", "space_group": "P4/nmm", "property": "band gap under pressure", "method": {"name": "r²SCAN+rVV10, from cells of slightly less and more volume with the shape and atoms relaxed, at 0 K", "program": "dft", "known_error": "In our tests of r²SCAN on nine mostly stiff crystals without moments, the gap's dE/d ln V was on average 1.0 eV from the measured one and its dE/dP 7 meV per GPa, though a soft crystal's error per GPa can be many times that."}, "notes": ["The remaining notes are on the crystal's structure and ground state.", "The gap in r²SCAN+rVV10 is typically 20 to 30% too narrow, by our tests."], "caution": "The crystal's structure or ground state is in some doubt; see the notes after the results.", "structure": {"origin_choice": 2, "cell": {"a": 4.941, "c": 8.062}, "sites": [["Cs", "2c", 0.25, 0.25, 0.3505], ["Na", "2a", 0.75, 0.25, 0], ["Se", "2c", 0.25, 0.25, 0.8045]], "relaxed_in": "r²SCAN+rVV10", "starting_structure": "a measured one from the Crystallography Open Database"}, "values": {"gap_slope_with_pressure_meV_per_GPa": 174, "gap_slope_with_log_volume_eV": -3.75, "least_direct_gap_slope_with_log_volume_eV": -4.18, "hydrostatic_bulk_modulus_GPa": 21.5}, "ground_state": {"method": "r²SCAN+rVV10", "program": "dft", "energy_above_hull_meV_per_atom": 0, "band_gap_eV": 2.72, "magnetic_order": "none"}, "notes_on_the_results": {"notes": ["With 2% less and more volume (steps of 0.02 in ln V), and the shape and atoms relaxed, the pressure changes by +0.45 and −0.41 GPa, which is a bulk modulus of 21.5 GPa. Each 1% of volume changes a by 0.35% and c by 0.30%.", "The r²SCAN+rVV10 gap changes by +76 meV when squeezed and by −74 meV when stretched, so dE/d ln V is −3.75 eV and dE/dP is 174.3 meV per GPa.", "The least direct gap changes by +85 meV when squeezed and by −82 meV when stretched, so its dE/d ln V is −4.18 eV and its dE/dP is 194.1 meV per GPa.", "The remaining notes are on the crystal's structure and ground state.", "Learned potentials relaxed some other structures of this formula and put them higher, and DFT didn't calculate them, so one may still be lower."]}, "run_times": {"this_property": ["r²SCAN+rVV10 relaxation in a fixed cell, 5 runs (6 atoms, 192 k-points): from 9 s (1 step) to 35 s (4 steps) on 4 vCPUs (AMD EPYC), summing to 1.8 min.", "r²SCAN+rVV10 single point with band energies, 3 runs (6 atoms, 75 k-points): from 9 s (bands at 30 k-points) to 14 s (bands at 35 k-points) on 4 vCPUs (AMD EPYC), summing to 33 s.", "Together these used 9.3 vCPU-minutes."]}}